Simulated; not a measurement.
{"series": "Guests as interstitials at the Σ3 (111)[1-10] symmetric tilt boundary of RhAl (CsCl type)", "what_changes": "the guest", "about": "These values are gathered from the members' own records, and the series may have further members that aren't given here. A pair of members is compared in the methods that have both. The methods disagree on it if two put it in opposite orders, each by more than any stated margin, and it's otherwise too close to tell if one is within that margin. Signs are counted likewise. A percentage is null where the mean size is within the margin. Agreement between methods doesn't show that they're right.", "quantities": [{"quantity": "segregation energy, in eV: the guest's lowest form at the boundary less its lowest in the bulk, so negative where it's bound", "methods_and_checks": [{"for": ["H as an interstitial", "C as an interstitial", "N as an interstitial"], "about": "r²SCAN relaxations, from a learned potential's search, with the other methods as single points on those structures, scaled to their own lattices. They're at 0 K, with one guest in a small periodic cell. A guest is kept to its named sort of site, in the bulk too, though it may prefer another. In our tests on 6 cases in conducting compounds, twice the area moved the lowest segregation energy by 0.03 eV on average (3% of the mean size, and at most 0.05 eV), and the change in the work of separation by 0.02 eV on average (2% of the mean size, and at most 0.03 eV). Harder searches on other potentials found a form over 0.05 eV lower, in the bulk or at the boundary, in 1 of 20 random cases, and on the faces in 1 of 20. The wider cells were of NiAl, RuAl and TiN, the searches were in those, ZrN and TaN, and neither had a silicide or an antisite. An added guest in a conducting compound has many forms. Too few measurements could be compared to pass or fail our segregation energies in conducting compounds. Against the only one, a loosely measured free energy in NiAl, r²SCAN bound the guest too strongly, by 438% of the measured size."}, {"for": ["B as an interstitial", "O as an interstitial", "F as an interstitial"], "about": "r²SCAN relaxations, from a learned potential's search, with the other methods as single points on those structures, scaled to their own lattices. They're at 0 K, with one guest in a small periodic cell. A guest is kept to its named sort of site, in the bulk too, though it may prefer another. In our tests on 6 cases in conducting compounds, twice the area moved the lowest segregation energy by 0.03 eV on average (3% of the mean size, and at most 0.05 eV), and the change in the work of separation by 0.02 eV on average (2% of the mean size, and at most 0.03 eV). Harder searches on other potentials found a form over 0.05 eV lower, in the bulk or at the boundary, in 1 of 20 random cases, and on the faces in 1 of 20. The wider cells were of NiAl, RuAl and TiN, the searches were in those, ZrN and TaN, and neither had a silicide or an antisite. An added guest in a conducting compound has many forms. The perfect crystal's energy, from which a segregation energy counts, is corrected to a cell of 432 sites, by r²SCAN's change there, in every method. Too few measurements could be compared to pass or fail our segregation energies in conducting compounds. Against the only one, a loosely measured free energy in NiAl, r²SCAN bound the guest too strongly, by 438% of the measured size."}], "members": [{"member": "H as an interstitial", "r²SCAN": -0.94, "PBEsol": -0.96, "RPBE": -0.85}, {"member": "B as an interstitial", "r²SCAN": -3.25, "PBEsol": -3.32, "RPBE": -2.89}, {"member": "C as an interstitial", "r²SCAN": -2.16, "PBEsol": -2.14, "RPBE": -1.9}, {"member": "N as an interstitial", "r²SCAN": -1.28, "PBEsol": -1.26, "RPBE": -1.06}, {"member": "O as an interstitial", "r²SCAN": -1.14, "PBEsol": -1.07, "RPBE": -1.01}, {"member": "F as an interstitial", "r²SCAN": -1.99, "PBEsol": -1.92, "RPBE": -1.86}], "agreement": {"margin": 0.05, "all methods": {"on_each_member's_sign": {"agree": 6, "disagree": 0}, "on_each_pair's_order": {"agree": 13, "disagree": 0, "too_close_to_tell": 2}}, "PBEsol against r²SCAN": {"on_each_member's_sign": {"agree": 6, "disagree": 0}, "on_each_pair's_order": {"agree": 15, "disagree": 0}, "mean_difference": 0.015, "mean_absolute_difference_as_percent_of_the_mean_size": 2.5, "mean_absolute_difference_in_changes_between_members_as_percent_of_their_mean_size": 6.3}, "RPBE against r²SCAN": {"on_each_member's_sign": {"agree": 6, "disagree": 0}, "on_each_pair's_order": {"agree": 13, "disagree": 0, "too_close_to_tell": 2}, "mean_difference": 0.198, "mean_absolute_difference_as_percent_of_the_mean_size": 11.1, "mean_absolute_difference_in_changes_between_members_as_percent_of_their_mean_size": 11.9}}}, {"quantity": "change in the ideal work of separation, in eV for each guest, when the boundary is parted into two free faces, with the guest in its lowest form on or just under either face", "methods_and_checks": ["r²SCAN relaxations, from a learned potential's search, with the other methods as single points on those structures, scaled to their own lattices. They're at 0 K, with one guest in a small periodic cell. A guest is kept to its named sort of site, in the bulk too, though it may prefer another. In our tests on 6 cases in conducting compounds, twice the area moved the lowest segregation energy by 0.03 eV on average (3% of the mean size, and at most 0.05 eV), and the change in the work of separation by 0.02 eV on average (2% of the mean size, and at most 0.03 eV). Harder searches on other potentials found a form over 0.05 eV lower, in the bulk or at the boundary, in 1 of 20 random cases, and on the faces in 1 of 20. The wider cells were of NiAl, RuAl and TiN, the searches were in those, ZrN and TaN, and neither had a silicide or an antisite. An added guest in a conducting compound has many forms. Too few measurements could be compared to pass or fail our changes to cohesion in conducting compounds. r²SCAN had the right sign for 0 of 2 guests that mechanical tests find to strengthen NiAl's boundaries, or for 2 of 2 with the guest left where the cut finds it. No other compound was checked."], "members": [{"member": "H as an interstitial", "note": "So its faces are metastable, and the value of a guest that disturbs them is unsure by up to about 0.3 eV. ", "r²SCAN": -1.27, "PBEsol": -1.07, "RPBE": -1.12}, {"member": "B as an interstitial", "note": "So its faces are metastable, and the value of a guest that disturbs them is unsure by up to about 0.3 eV. ", "r²SCAN": -1.12, "PBEsol": -1.0, "RPBE": -0.92}, {"member": "C as an interstitial", "note": "So its faces are metastable, and the value of a guest that disturbs them is unsure by up to about 0.3 eV. ", "r²SCAN": -1.2, "PBEsol": -1.14, "RPBE": -1.1}, {"member": "N as an interstitial", "note": "So its faces are metastable, and the value of a guest that disturbs them is unsure by up to about 0.3 eV. ", "r²SCAN": -1.55, "PBEsol": -1.46, "RPBE": -1.62}, {"member": "O as an interstitial", "note": "So its faces are metastable, and the value of a guest that disturbs them is unsure by up to about 0.3 eV. ", "r²SCAN": -1.92, "PBEsol": -1.92, "RPBE": -1.92}, {"member": "F as an interstitial", "note": "So its faces are metastable, and the value of a guest that disturbs them is unsure by up to about 0.3 eV. ", "r²SCAN": -3.06, "PBEsol": -3.1, "RPBE": -3.19}], "agreement": {"margin": 0.05, "all methods": {"on_each_member's_sign": {"agree": 6, "disagree": 0}, "on_each_pair's_order": {"agree": 14, "disagree": 1}}, "PBEsol against r²SCAN": {"on_each_member's_sign": {"agree": 6, "disagree": 0}, "on_each_pair's_order": {"agree": 14, "disagree": 1}, "mean_difference": 0.0717, "mean_absolute_difference_as_percent_of_the_mean_size": 5.0, "mean_absolute_difference_in_changes_between_members_as_percent_of_their_mean_size": 13.1}, "RPBE against r²SCAN": {"on_each_member's_sign": {"agree": 6, "disagree": 0}, "on_each_pair's_order": {"agree": 14, "disagree": 0, "too_close_to_tell": 1}, "mean_difference": 0.0417, "mean_absolute_difference_as_percent_of_the_mean_size": 6.4, "mean_absolute_difference_in_changes_between_members_as_percent_of_their_mean_size": 19.9}}}]}